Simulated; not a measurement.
{"formula": "TiAu", "space_group": "P4/nmm", "property": "relaxed structure and ground state", "method": {"name": "PBE", "program": "dft", "in_general": "The crystal is relaxed with density functional theory in a plane-wave PAW code, using PBE, a GGA functional, with spin. DFT starts from a learned potential's guess (PET-MAD or PET-OMat) where that lies near the starting structure, and from the starting structure too where the guess goes far. A few collinear magnetic orders are tried wherever a moment survives, and the relaxation keeps the starting symmetry unless such an order lowers it. All this is at 0 K, for perfectly ordered crystals, without zero-point energy, spin–orbit coupling, a Hubbard U or long-range dispersion forces."}, "structure": {"origin_choice": 2, "cell": {"a": 3.35, "c": 6.114}, "sites": [["Ti", "2c", 0.25, 0.25, 0.1348], ["Au", "2c", 0.25, 0.25, 0.6405]], "relaxed_in": "PBE", "starting_structure": "a calculated one from the Materials Project", "before_relaxation": {"space_group": "P4/nmm", "origin_choice": 2, "cell": {"a": 3.322, "c": 6.103}, "sites": [["Ti", "2c", 0.25, 0.25, 0.1355], ["Au", "2c", 0.25, 0.25, 0.6397]]}}, "values": {"volume_Å3_per_atom": 17.15, "density_g_per_cm3": 11.85, "formation_energy_eV_per_atom": -0.445, "band_gap_eV": 0.0, "magnetic_order": "none"}, "notes_on_the_results": {"notes": ["Relaxed TiAu: space group P4/nmm, 4 atoms in the primitive cell, 17.15 Å³ per atom, 11.85 g/cm³", "Neighbours: Ti has 6 Au (4 at 2.74, 1 at 3.02 and 1 at 3.09 Å) and 8 Ti (4 at 2.89 and 4 at 3.35 Å). Au has 6 Ti (4 at 2.74, 1 at 3.02 and 1 at 3.09 Å) and 4 Au at 2.93 Å.", "Formation energy: −0.445 eV per atom, from hcp Ti (space group P6_3/mmc) and fcc Au (space group Fm-3m).", "Magnetism: no moments. No lower state came from starting with parallel spins.", "Band gap (PBE): none, so it is a metal. The density of states at the Fermi level, averaged over about 0.1 eV, is 0.53 per eV per atom."]}, "run_times": {"this_calculation": ["PBE single point, 4 runs (4 atoms): from 5 s (486 k-points, spin-polarised, light settings) to 10 s (128 k-points, spin-polarised) on 4 vCPUs, summing to 29 s.", "PBE relaxation, 2 runs (4 atoms): 17 s (512 k-points, 6 steps) and 47 s (3,072 k-points, 5 steps) on 4 vCPUs (Intel Xeon).", "PBE single point with band energies (4 atoms, 648 k-points, bands at 288 k-points): 16 s on 4 vCPUs (Intel Xeon).", "Together these used 7.3 vCPU-minutes."]}}